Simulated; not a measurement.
{"formula": "Hf6Rh7Ga16", "space_group": "Fm-3m", "property": "Bader charges", "method": {"name": "r²SCAN, with Bader's analysis of the density", "program": "our DFT code", "known_error": "In our tests on over 100 crystals, our DFT code's and VASP's mean charges of an element differed by 0.01 e in the median, and by about 0.3 e at most, in perchlorates, where our DFT code's match a calculation with all the electrons."}, "notes": ["Sites are numbered by element in the order of the structure's list, and are given only where an element's atoms differ by 0.05 e or more.", "A Bader charge is not an oxidation state: in a salt it's usually smaller, and in an alloy it also counts how the atoms share the space.", "Our own script averages the atoms' charges, and gives any maximum of the density on a bond between two like atoms of a non-metal or metalloid to those atoms.", "Electrons between the atoms, as in an electride, count as an atom's unless the density has a maximum there.", "The values leave out spin–orbit coupling."], "values": {"mean_charges_e": {"Hf": 1.41, "Rh": -1.2, "Ga": 0.0}, "charges_of_unlike_sites_e": {"Rh1": -1.05, "Rh2": -1.22, "Ga1": 0.25, "Ga2": -0.25}, "mean_basin_volumes_Å3": {"Hf": 15.2, "Rh": 19.1, "Ga": 14.7}}, "structure": {"cell": {"a": 12.248}, "sites": [["Hf", "24e", 0.3091, 0, 0], ["Rh", "4a", 0, 0, 0], ["Rh", "24d", 0, 0.25, 0.25], ["Ga", "32f", 0.1224, 0.1224, 0.1224], ["Ga", "32f", 0.3442, 0.3442, 0.3442]], "relaxed_in": "r²SCAN", "starting_structure": "a calculated one from the Materials Project"}, "ground_state": {"method": "r²SCAN", "program": "our DFT code", "energy_above_hull_meV_per_atom": 46, "magnetic_order": "none"}, "run_times": {"this_property": ["Our DFT code, r²SCAN single point with Bader charges (29 atoms, 6×6×6 k-mesh): 30 s on 16 vCPUs (AMD EPYC)."]}}